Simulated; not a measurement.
{"formula": "TeI4", "space_group": "I4_1/amd", "property": "the gap and the moments in a hybrid functional", "method": {"name": "a hybrid functional, starting from the crystal as relaxed in r²SCAN+rVV10", "program": "dft", "settings": {"hybrid": "PBE0"}, "run_in": "PBE0", "as_run": ["The DFT code calculated the crystal as relaxed in r²SCAN+rVV10, with no atom moved, in PBE0, which has 25% exact exchange at every range, with the rest of exchange and correlation from PBE."], "in_general": "Bands and any moments are made self-consistent in the hybrid from the ground state's magnetic order, with atoms held and without spin–orbit coupling. The less a crystal screens, the more exact exchange it needs. In our tests against 125 nonmagnetic solids' measured gaps, HSE06 was mostly nearer where PBE0 gave under 5 eV, which averaged 0.5 too wide. PBE0 was nearer above. Beyond 6.5 eV both fell short. The DFT code gives the levels and the moments, and our own scripts find the band edges among them.", "caveats": ["Spin–orbit coupling, which is left out, may narrow this gap. In our tests on 207 iodides, pooled over methods from PBE and r²SCAN to hybrids and G₀W₀, it took 0.2 eV off the gap in the median, and up to 0.5."]}, "notes": ["The DFT code calculated the crystal as relaxed in r²SCAN+rVV10, with no atom moved, in PBE0, which has 25% exact exchange at every range, with the rest of exchange and correlation from PBE."], "structure": {"origin_choice": 2, "cell": {"a": 16.895, "c": 11.79}, "sites": [["Te", "16h", 0, 0.1106, 0.229], ["I", "16h", 0, 0.12, 0.5051], ["I", "16h", 0, 0.1261, -0.005], ["I", "32i", 0.1237, 0.0015, 0.2399]], "relaxed_in": "r²SCAN+rVV10", "starting_structure": "a calculated one from the Materials Project"}, "values": {"band_gap_by_PBE0_in_eV": 2.9}, "notes_on_the_results": {"notes": ["Band gap (PBE0): 2.90 eV, indirect, from a point near k = (0.31, 0, 0.47) to a point near k = (0, 0, 0.53). At their nearest, the two edges' k-points lie 0.12 Å⁻¹ apart. The least direct gap is 2.91 eV, at a point near k = (0, 0, 0.53). Spin–orbit coupling, which is left out, may narrow this gap. In our tests on 207 iodides, pooled over methods from PBE and r²SCAN to hybrids and G₀W₀, it took 0.2 eV off the gap in the median, and up to 0.5. r²SCAN+rVV10's own gap is 1.75 eV, and its least direct gap is 1.79 eV. Here k is in the reciprocal axes of the conventional cell."]}, "run_times": {"this_calculation": ["PBE0 single point with band energies (40 atoms, 3 k-points, bands at 3 k-points): 2.3 min on 32 vCPUs (AMD EPYC)."]}}